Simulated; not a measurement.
{"formula": "WB", "space_group": "Cmcm", "property": "dilute substitutional solute", "of": {"solute": "Rh"}, "method": {"name": "r²SCAN supercell, relaxed in a fixed cell and corrected for its strain", "program": "dft", "known_error": "In pure non-magnetic metals, plain r²SCAN missed 22 measured heats of solution by 0.13 eV on average and up to 0.5, 32 changes of volume by 0.6 Å³ and up to 3.8, with transition metals' the worst, and 18 bindings with a vacancy by 0.07 eV and up to 0.2, and all three heats at saturation were 0.3 to 0.7 eV too high; no compound was checked."}, "notes": ["One atom of Rh took the place of one of W or B in a supercell of 72 atoms that repeats every 9.5 Å, and the atoms were relaxed in the fixed cell. Each of two unlike sites was calculated.", "The values leave out spin–orbit coupling.", "The remaining notes are on the crystal's structure and ground state.", "A real form can lie above another if it is made at high pressure or temperature. DFT can also misrank two forms, as r²SCAN puts rutile above anatase, and hcp Co above bcc."], "structure": {"cell": {"a": 3.161, "b": 8.456, "c": 3.096}, "sites": [["W", "4c", 0, 0.1446, 0.25], ["B", "4c", 0, 0.4387, 0.25]], "relaxed_in": "r²SCAN", "starting_structure": "a calculated one from the Materials Project"}, "values": {"replaces": "W", "heat_of_solution_from_its_element_eV": 0.26, "chemical_potential_of_the_replaced_atom_for_that_heat_from_its_element_eV": -0.35, "heat_of_solution_at_saturation_eV": 0.76, "change_of_volume_Å3_per_solute_atom": -0.3}, "ground_state": {"method": "r²SCAN", "program": "dft", "energy_above_hull_meV_per_atom": 15, "magnetic_order": "none"}, "notes_on_the_results": {"notes": ["Its heat of solution on W is 0.26 eV, counted from fcc Rh (space group Fm-3m). That is for the growth of the host that favours the solute most, with a chemical potential, counted from the element at 0 K, of −0.35 eV for W, in equilibrium with solid WB₂ from our own calculations. The heat would be 2.42 eV on B, in the growth that favours each. So those differences needn't be site preferences. The Rh prefers the site of W to that of B by 2.45 eV where the host is grown poorest in W, and the site of W to that of B by 1.87 eV where it is poorest in B. At saturation the heat on W is 0.76 eV, with chemical potentials, counted from the elements at 0 K, of −0.32 eV for Rh and −0.17 eV for W, in equilibrium with solid RhB from the Materials Project. The higher the heat at saturation, the less dissolves.", "With the Rh on W, relaxing moves the nearest atoms: 7 B by under 0.01 Å on average. The Rh ends 0.13 Å off the site, and as nearest neighbours has 7 B at 2.26 to 2.63 Å. By the cell's stress and the host's bulk modulus, each atom of Rh would shrink the crystal by 0.3 Å³, or 3% of a mean atom's volume. The Rh has next to no moment.", "On B the Rh would change the volume by +12.6 Å³, and has 2 B at 2.03 Å.", "No site between the atoms was calculated. Each cell was relaxed again after the Rh had been pushed 0.3 Å off its place, so that no symmetry could hold it. That gained no more than 0.02 eV. A lower form may still have been missed. Zero-point motion and the entropy of vibrations are left out.", "The remaining notes are on the crystal's structure and ground state.", "The crystal lies 15 meV per atom above another structure of this formula, a measured one (COD 9008954) in space group I4_1/amd."]}, "run_times": {"this_property": ["Choice of a supercell: 4 s on 16 vCPUs (AMD EPYC).", "r²SCAN single point, 3 runs (4 atoms, 3,780 k-points): 32 to 61 s each on 4 vCPUs (Intel Xeon), summing to 2.2 min.", "r²SCAN single point, 4 runs (72 atoms): from 77 s (3×3×3 k-mesh, spin-polarised) to 4.0 min (210 k-points) on 16 vCPUs (AMD EPYC), summing to 10 min.", "r²SCAN relaxation in a fixed cell, 6 runs (72 atoms, 3×3×3 k-mesh): from 49 s (4 steps) to 89 s (6 steps) on 16 vCPUs (AMD EPYC), summing to 7.2 min.", "Together these used 4.9 vCPU-hours.", "Its runs, timed or not, include those on the perfect crystal, but not any shared ones behind its elements' energies and its competing phases."]}}